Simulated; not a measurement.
{"formula": "YMgGa4", "space_group": "P-6m2", "property": "electric field gradients and quadrupole couplings", "method": {"name": "r²SCAN", "program": "dft", "known_error": "In our tests on 74 crystals, 83 quadrupole couplings of various elements lay typically 10% from the measured ones, and within 25% four times in five, though small ones can be far off."}, "notes": ["The gradients are for atoms at rest. Vzz is the tensor's principal value of largest size. A coupling is the size of eQVzz/h, for the isotope's tabulated quadrupole moment Q (Stone, IAEA, INDC(NDS)-0833, 2021). A site's number counts its element's sites in the structure's order."], "caution": "Some of these results are doubtful; see the notes after them.", "values": {"sites": {"Y": {"Vzz_1e21_V_per_m2": -2.32, "asymmetry": 0.0}, "Mg": {"Vzz_1e21_V_per_m2": -0.57, "asymmetry": 0.0, "isotope": "25Mg", "quadrupole_coupling_size_MHz": 2.73, "highest_NQR_line_MHz": 0.818}, "Ga1": {"Vzz_1e21_V_per_m2": 5.28, "asymmetry": 0.0, "Vzz_axis": "along c", "isotope": "69Ga", "quadrupole_coupling_size_MHz": 21.8, "highest_NQR_line_MHz": 10.9}, "Ga2": {"Vzz_1e21_V_per_m2": -0.27, "asymmetry": 0.0, "Vzz_axis": "along c (towards a neighbouring Ga)", "isotope": "69Ga", "quadrupole_coupling_size_MHz": 1.1, "highest_NQR_line_MHz": 0.552}}}, "structure": {"cell": {"a": 4.447, "c": 6.642}, "sites": [["Y", "1a", 0, 0, 0], ["Mg", "1b", 0, 0, 0.5], ["Ga", "2h", "1/3", "2/3", 0.246], ["Ga", "2i", "2/3", "1/3", 0.3001]], "relaxed_in": "r²SCAN", "starting_structure": "a calculated one from the Open Quantum Materials Database"}, "ground_state": {"method": "r²SCAN", "program": "dft", "energy_above_hull_meV_per_atom": 22, "magnetic_order": "none"}, "notes_on_the_results": {"notes": ["At Ga2, a coarser mesh of k-points changes the gradient by 17%.", "By Löwdin's projections, Ga1's p orbital along the axis of Vzz holds 0.72 electrons, and the two across it 0.81 each on average; Ga2's p orbital along the axis of Vzz holds 0.80 electrons, and the two across it 0.83 each on average. These counts move charge from anions to cations, so they compare only between sites with like neighbours, and to about 0.03 electron. In our tests an imbalance of under 0.2 electron followed the gradient poorly.", "At Y and Mg, a coarser mesh of k-points may change the gradient by up to a quarter, or by 0.04 × 10²¹ V/m² where it is small."]}, "run_times": {"this_property": ["r²SCAN single point with electric field gradients, 2 runs (6 atoms): 32 s (1,960 k-points) and 44 s (4,212 k-points) on 4 vCPUs (AMD EPYC).", "r²SCAN single point (6 atoms, 968 k-points): 19 s on 4 vCPUs (AMD EPYC).", "Together these used 6.3 vCPU-minutes."]}}